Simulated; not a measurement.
{"formula": "Y2NiRh", "space_group": "P4/mmm", "property": "Bader charges", "method": {"name": "r²SCAN, with Bader's analysis of the density", "program": "our DFT code", "known_error": "In our tests on over 100 crystals, our DFT code's and VASP's mean charges of an element differed by 0.01 e in the median, and by about 0.3 e at most, in perchlorates, where our DFT code's match a calculation with all the electrons."}, "notes": ["A Bader charge is not an oxidation state: in a salt it's usually smaller, and in an alloy it also counts how the atoms share the space.", "Our own script averages the atoms' charges, and gives any maximum of the density on a bond between two like atoms of a non-metal or metalloid to those atoms.", "Electrons between the atoms, as in an electride, count as an atom's unless the density has a maximum there."], "values": {"mean_charges_e": {"Y": 1.56, "Ni": -1.34, "Rh": -1.78}, "mean_basin_volumes_Å3": {"Y": 15.1, "Ni": 22.0, "Rh": 26.2}}, "structure": {"cell": {"a": 4.807, "c": 3.393}, "sites": [["Y", "2e", 0, 0.5, 0.5], ["Ni", "1a", 0, 0, 0], ["Rh", "1c", 0.5, 0.5, 0]], "relaxed_in": "r²SCAN", "starting_structure": "a calculated one from the Alexandria database"}, "ground_state": {"method": "r²SCAN", "program": "our DFT code", "energy_above_hull_meV_per_atom": 38, "magnetic_order": "none"}, "notes_on_the_results": {"notes": ["The remaining notes are on the crystal's structure and ground state.", "Another structure of this formula, one from Alexandria in space group P2_1/m, lies 28 meV per atom below the crystal."]}, "run_times": {"this_property": ["Our DFT code, r²SCAN single point with Bader charges (4 atoms, 2,548 k-points): 32 s on 4 vCPUs (Intel Xeon)."]}}